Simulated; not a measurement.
{"formula": "Al4(P2S6)3", "space_group": "C2", "property": "point defect", "of": {"defect": "Br on S's site", "site": ["S", "4c", 0.0773, 0.0158, 0.7556]}, "method": {"name": "DD-RSH-CAM supercell at one k-point, with the atoms held where r²SCAN+rVV10 left them after a search in PBEsol, and corrected for its size", "program": "VASP 6.6.1, with our DFT code for the band gap and the permittivities, and pydefect 0.10.1 for the correction", "known_error": "Seventeen donors' levels were 0.19 eV from measured ones on average, but the six deeper than 0.1 eV were 0.4 off and the worst 1.7."}, "notes": ["Only the nearest neighbours are listed, so longer bonds may be left out.", "The remaining notes are on the crystal's structure and ground state.", "The gap in r²SCAN+rVV10 is typically 20 to 30% too narrow, by our tests."], "caution": "Some of these results are doubtful; see the notes after them.", "structure": {"cell": {"a": 17.579, "b": 10.152, "c": 6.72, "beta": 106.93}, "sites": [["Al", "2a", 0, 0, 0], ["Al", "2a", 0, 0.3489, 0], ["Al", "4c", 0.1741, 0.5222, 0.0011], ["P", "4c", 0.015, 0.6827, 0.1686], ["P", "4c", 0.1462, 0.1757, 0.8327], ["P", "4c", 0.1881, 0.1874, 0.1693], ["S", "4c", 0.08, 0.8466, 0.2535], ["S", "4c", 0.0773, 0.0158, 0.7556], ["S", "4c", 0.0784, 0.1773, 0.2327], ["S", "4c", 0.0853, 0.5127, 0.2326], ["S", "4c", 0.087, 0.6712, 0.7557], ["S", "4c", 0.0859, 0.3555, 0.7675], ["S", "4c", 0.246, 0.3584, 0.2469], ["S", "4c", 0.2467, 0.1782, 0.7478], ["S", "4c", 0.2485, 0.5214, 0.7483]], "relaxed_in": "r²SCAN+rVV10", "starting_structure": "a calculated one from the Materials Project"}, "values": {"host_band_gap_eV": 3.7, "stable_charges": [1, 0, -1], "transition_levels": [{"charges": "+1/0", "above_valence_band_eV": 2.25, "below_conduction_band_eV": 1.45}, {"charges": "0/-1", "above_valence_band_eV": 2.27, "below_conduction_band_eV": 1.44}]}, "ground_state": {"method": "r²SCAN+rVV10", "program": "our DFT code", "energy_above_hull_meV_per_atom": 0, "magnetic_order": "none"}, "notes_on_the_results": {"notes": ["Charges from +1 to −1 were calculated, in a supercell of 56 atoms whose images lie 10.2 Å apart. There, at one mean-value k-point, away from Γ, VASP relaxed 13 defect structures with PBEsol, and then, with r²SCAN+rVV10, the best at each charge that the defect held. A relaxation stops, often at its first step in the second functional, once it is predicted to gain under 4 meV more in the first or 8 meV in the second, and that gain is counted. One that runs out of steps may have up to 50 meV left. The size correction (after Kumagai and Oba) uses a static permittivity of 4.6 to 11.2 by axis. Of three sites it is on the one that is lowest at a charge of +1, by 0.10 and 0.39 eV in PBEsol. Its other charges were started only there, and on another site its levels may differ. Of the nine sites that S has, only three were calculated.", "VASP then ran DD-RSH-CAM on three of the defect's structures and on the perfect cell, with the atoms held. Those are the states that were stable in r²SCAN or might become so, and the hybrid hasn't tested any other charge. The valence-band top is the perfect cell's highest level, moved by r²SCAN's step from its k-point to the true top, and the gap of 3.7 eV is DD-RSH-CAM's by our DFT code. DD-RSH-CAM's share of exact exchange falls from 100% at short range to 18% at long range, which is the inverse of the crystal's electronic permittivity, and is half way between at 0.4 Å.", "As the Fermi level rises through the gap, the defect's charge goes from +1 to 0, then −1. (+1/0) lies 2.25 eV above the valence-band top and 1.45 eV below the conduction-band bottom. (0/−1) lies 2.27 eV above the valence-band top and 1.44 eV below the conduction-band bottom.", "Counting from the valence-band top, the study from r²SCAN+rVV10's energies, in HSE06's gap of 3.2 eV, has (+1/0) at 1.92 eV; (0/−1) at 2.07 eV. That puts (+1/0) 1.29 eV and (0/−1) 1.13 eV below HSE06's conduction-band bottom.", "At a charge of +1, it has 1 P at 2.24 Å, where S had 1 P at 2.00 Å and 1 Al at 2.42 Å (of which 1 Al is now 2.82 Å away). At a charge of 0, with one unpaired electron and 78% of the atoms' spin on one P, one Br and one S, it has 1 Al at 2.47 Å and 1 P at 2.55 Å, where S had 1 P at 2.00 Å and 1 Al at 2.42 Å, and lies 0.4 Å off the site. At a charge of −1, it has 1 Al at 2.34 Å and 1 P at 2.74 Å, where S had 1 P at 2.00 Å and 1 Al at 2.42 Å, and lies 0.5 Å off the site.", "The charge 0 is stable by only 0.01 eV, which is within this method's error, so it may not be stable at all."]}, "run_times": {"this_property": ["Our DFT code, r²SCAN DFPT permittivity and Born charges with their ground state (28 atoms, 32 k-points, further k-points of its own for the field's response): 67 s on 16 vCPUs (AMD EPYC).", "Our DFT code, RPA@r²SCAN dielectric matrix at one q-point with its ground state (28 atoms, 2 k-points, 2,393 empty bands, 100 eV screening cutoff): 2.8 min on 16 vCPUs (AMD EPYC).", "Our DFT code, DD-RSH-CAM single point (28 atoms, 30 k-points): 3.4 min on 32 vCPUs (AMD EPYC).", "Our DFT code, DD-RSH-CAM's screened stand-in single point with band energies (28 atoms, 30 k-points, bands at 3 k-points): 3.8 min on 32 vCPUs (AMD EPYC).", "Our DFT code, r²SCAN single point (28 atoms, 24 k-points): 21 s on 4 vCPUs (AMD EPYC).", "Our DFT code, r²SCAN single point (28 atoms, 60 k-points): 12 s on 16 vCPUs (AMD EPYC).", "Our DFT code, r²SCAN single point with band energies, 3 runs (28 atoms): from 12 s (24 k-points, bands at 17 k-points) to 31 s (24 k-points, bands at 67 k-points) on 16 vCPUs (AMD EPYC), summing to 55 s.", "Our DFT code, HSE06 single point with band energies (28 atoms, 30 k-points, bands at 3 k-points): 3.5 min on 32 vCPUs (AMD EPYC).", "Our DFT code, r²SCAN DFPT Γ-point phonons, permittivity and Born charges with their ground state (28 atoms, 32 k-points, further k-points of its own for the field's response): 3.2 min on 16 vCPUs (AMD EPYC).", "pydefect, finite-size charge corrections, 14 runs: 1 to 3 s each on 4 vCPUs, summing to 28 s.", "Its runs, timed or not, include those on the perfect crystal, and the semilocal search for the defect's structures."]}}